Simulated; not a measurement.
{"formula": "RbInSb", "space_group": "C2/m", "property": "band gap", "method": {"name": "HSE06, without phonons or spin–orbit coupling, but for the values that name the coupling", "program": "dft", "known_error": "In our tests on 27 semiconductors to which it gave under 1 eV, HSE06 missed the measured gap by 0.2 eV on average."}, "notes": ["HSE06's band edges were sought on its k-mesh, at points where the ground state's bands lie at or near their edges, and where its own levels pointed to a narrower gap. So a place that symmetry doesn't fix is usually taken from those bands, and is only rough.", "The change that spin–orbit coupling makes to the gap is from HSE06 made self-consistent with it.", "In our tests on 16 gaps under 4 eV, HSE06 with the coupling was 0.2 eV narrower than measured on average, and it can be 1 eV narrower in an ionic crystal.", "Coordinates of k are in the reciprocal axes of the conventional cell."], "values": {"band_gap_eV": 0.46, "gap_type": "indirect", "valence_top_at": "near k = (1, 0.06, −0.5)", "conduction_bottom_at": "near k = (0.68, 0, −0.17)", "least_direct_gap_eV": 0.7, "least_direct_gap_at": "near k = (0.75, 0, −0.22)", "band_gap_with_spin_orbit_eV": 0.4, "least_direct_gap_with_spin_orbit_eV": 0.63}, "structure": {"cell": {"a": 12.128, "b": 4.599, "c": 8.803, "beta": 121.42}, "sites": [["Rb", "4i", 0.0616, 0, 0.3499], ["In", "4i", 0.3625, 0, 0.9554], ["Sb", "4i", 0.2976, 0, 0.2369]], "relaxed_in": "r²SCAN+rVV10", "starting_structure": "a calculated one from the Open Quantum Materials Database"}, "ground_state": {"method": "r²SCAN+rVV10", "program": "dft", "energy_above_hull_meV_per_atom": 0, "band_gap_eV": 0.3, "band_gap_with_spin_orbit_eV": 0.26, "magnetic_order": "none"}, "notes_on_the_results": {"notes": ["At their nearest, the two edges' k-points lie 0.25 Å⁻¹ apart."]}, "run_times": {"this_property": ["HSE06 single point with band energies (6 atoms, 81 k-points, bands at 9 k-points): 27 s on 16 vCPUs (Intel Xeon).", "HSE06 single point with band energies (6 atoms, 24 k-points, bands at 4 k-points): 10 s on 16 vCPUs (AMD EPYC).", "HSE06+SOC single point with band energies (6 atoms, 24 k-points, bands at 4 k-points): 57 s on 16 vCPUs (AMD EPYC).", "Together these used 25 vCPU-minutes."]}}